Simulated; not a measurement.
{"material": "amorphous Hf₀.₉Mg₀.₁O₁.₉ on GaN", "family": "amorphous insulators on GaN and silicon carbide", "design": {"channel": "GaN", "host": "Hf", "guest": "Mg", "share": 0.1, "nitrogen": 0}, "what": "one periodic stack of amorphous Hf₀.₉Mg₀.₁O₁.₉ and GaN(0001), with two interfaces", "formula": "Ga120Hf33Mg4H18N120O79", "method": "Quenched from the melt with the learned potential PET-MAD, and partly relaxed in r²SCAN with the channel's inner planes held. The barriers use this stack's line-up, HSE06 edges for the channel, and dielectric-dependent PBE0 edges for the vibrating glass. The channel is two mirrored halves, whose backs are capped with hydrogen and face each other across a gap.", "check_against_measurements": {"summary": "Barriers for holes were compared with 18 photoemission values from three groups, mostly of simple oxides on GaN. A change of insulator within one group's values was 0.63 eV off, against 1.03 eV for predicting no change, but among the metal oxides alone it was hardly better than predicting no change. Barriers for electrons failed the same check (1.6 eV off, no better than no change), and oxynitrides, the interface's own dipole and the other properties are unchecked.", "properties": {"barrier for holes": {"bar": "missed, with an error in a change of 0.63 eV, where 0.5 was allowed and predicting no change gives 1.03", "least_change_taken_as_resolved": "0.65 eV"}}, "failed": {"barrier for electrons": "an error in a change of 1.63 eV, against a bar of 0.50 and 1.60 for predicting no change"}}, "known_limit": "Against 12 measured cases on GaN and SiC, ten of this method's conduction edges were within about 0.8 eV, as often high as low. MgO's was about 3 eV too low, and that of an oxide of Al and Ti 1.5 eV too high. So a change in the barrier for electrons between insulators was no better than predicting none.", "caveats": ["By our own rule, a cell is partly crystallised if its cations' strongest Bragg peak is over half a perfect crystal's. Glassy ones have 0.15 to 0.4 of it, and some lie between.", "The hybrid's gaps of these glasses can miss those of real films by about 2 eV either way. Silica's is 9.9 eV against a measured 8.9 (Afanas'ev and Stesmans, 2000), and MgO's barriers on GaN are 2.3 eV for holes and 0.1 for electrons, against a measured 1.2 and 2.8 (Supardan and colleagues, 2019)."], "against_photoemission": "This very pair wasn't compared. In the check's HfO₂ on GaN, the barrier for holes is 0.31 eV above the median of 2 series of measurements (whose values span 1.3 eV). This design may miss by another amount.", "quench_ps": 13.8, "partly_crystallised": false, "strongest_bragg_peak_of_the_cations": 0.316, "barriers_ev": {"electrons": 1.749, "holes": 1.089}, "r2scan_gap_at_one_k_point_ev": 2.163, "largest_force_left_ev_angstrom": 0.124, "structure_from_learned_potential": {"lattice_angstrom": [[9.567, 5.524, 0.0], [-9.567, 5.524, 0.0], [0.0, 0.0, 44.689]], "sites_fractional": [["Ga", 0.9976, 0.4998, 0.627], ["Ga", 0.1652, 0.832, 0.6274], ["Ga", 0.0003, 0.9992, 0.628], ["Ga", 0.1655, 0.3329, 0.6265], ["Ga", 0.331, 0.6663, 0.6278], ["Ga", 0.3346, 0.1676, 0.628], ["Ga", 0.5034, 0.4984, 0.6272], ["Ga", 0.6632, 0.8344, 0.6276], ["Ga", 0.5001, 0.9998, 0.6275], ["Ga", 0.664, 0.3282, 0.6287], ["Ga", 0.8333, 0.6662, 0.6269], ["Ga", 0.8331, 0.1676, 0.63], ["N", 0.1652, 0.6663, 0.6131], ["N", 0.3332, 0.0003, 0.6139], ["N", 0.1671, 0.1653, 0.6134], ["N", 0.3358, 0.5006, 0.6139], ["N", 0.4975, 0.8331, 0.6131], ["N", 0.4995, 0.3308, 0.6131], ["N", 0.6671, 0.6692, 0.6134], ["N", 0.8332, 0.0004, 0.6148], ["N", 0.6665, 0.1643, 0.6135], ["N", 0.828, 0.4971, 0.6136], ["N", 0.9995, 0.8329, 0.6131], ["N", 0.9981, 0.3325, 0.6136], ["Ga", 0.1666, 0.6667, 0.5696], ["Ga", 0.3336, 0.0003, 0.5699], ["Ga", 0.167, 0.1663, 0.5698], ["Ga", 0.334, 0.5003, 0.5699], ["Ga", 0.4997, 0.8334, 0.5696], ["Ga", 0.5001, 0.3328, 0.5697], ["Ga", 0.6668, 0.6672, 0.5697], ["Ga", 0.8334, 0.0005, 0.5704], ["Ga", 0.6669, 0.1665, 0.57], ["Ga", 0.8321, 0.4993, 0.5699], ["Ga", 0.0001, 0.8335, 0.5696], ["Ga", 0.9992, 0.3328, 0.5699], ["N", 0.0, 0.5, 0.5554], ["N", 0.1667, 0.8333, 0.5554], ["N", 0.0, 0.0, 0.5554], ["N", 0.1667, 0.3333, 0.5554], ["N", 0.3333, 0.6667, 0.5554], ["N", 0.3333, 0.1667, 0.5554], ["N", 0.5, 0.5, 0.5554], ["N", 0.6667, 0.8333, 0.5554], ["N", 0.5, 0.0, 0.5554], ["N", 0.6667, 0.3333, 0.5554], ["N", 0.8333, 0.6667, 0.5554], ["N", 0.8333, 0.1667, 0.5554], ["Ga", 0.0, 0.5, 0.5116], ["Ga", 0.1667, 0.8333, 0.5116], ["Ga", 0.0, 0.0, 0.5116], ["Ga", 0.1667, 0.3333, 0.5116], ["Ga", 0.3333, 0.6667, 0.5116], ["Ga", 0.3333, 0.1667, 0.5116], ["Ga", 0.5, 0.5, 0.5116], ["Ga", 0.6667, 0.8333, 0.5116], ["Ga", 0.5, 0.0, 0.5116], ["Ga", 0.6667, 0.3333, 0.5116], ["Ga", 0.8333, 0.6667, 0.5116], ["Ga", 0.8333, 0.1667, 0.5116], ["N", 0.1667, 0.6667, 0.4973], ["N", 0.3333, 1.0, 0.4973], ["N", 0.1667, 0.1667, 0.4973], ["N", 0.3333, 0.5, 0.4973], ["N", 0.5, 0.8333, 0.4973], ["N", 0.5, 0.3333, 0.4973], ["N", 0.6667, 0.6667, 0.4973], ["N", 0.8333, 1.0, 0.4973], ["N", 0.6667, 0.1667, 0.4973], ["N", 0.8333, 0.5, 0.4973], ["N", 0.0, 0.8333, 0.4973], ["N", 1.0, 0.3333, 0.4973], ["Ga", 0.1667, 0.6667, 0.4535], ["Ga", 0.3333, 1.0, 0.4535], ["Ga", 0.1667, 0.1667, 0.4535], ["Ga", 0.3333, 0.5, 0.4535], ["Ga", 0.5, 0.8333, 0.4535], ["Ga", 0.5, 0.3333, 0.4535], ["Ga", 0.6667, 0.6667, 0.4535], ["Ga", 0.8333, 1.0, 0.4535], ["Ga", 0.6667, 0.1667, 0.4535], ["Ga", 0.8333, 0.5, 0.4535], ["Ga", 0.0, 0.8333, 0.4535], ["Ga", 1.0, 0.3333, 0.4535], ["N", 0.0, 0.5, 0.4392], ["N", 0.1667, 0.8333, 0.4392], ["N", 0.0, 0.0, 0.4392], ["N", 0.1667, 0.3333, 0.4392], ["N", 0.3333, 0.6667, 0.4392], ["N", 0.3333, 0.1667, 0.4392], ["N", 0.5, 0.5, 0.4392], ["N", 0.6667, 0.8333, 0.4392], ["N", 0.5, 0.0, 0.4392], ["N", 0.6667, 0.3333, 0.4392], ["N", 0.8333, 0.6667, 0.4392], ["N", 0.8333, 0.1667, 0.4392], ["Ga", 0.0, 0.5, 0.3954], ["Ga", 0.1667, 0.8333, 0.3954], ["Ga", 0.0, 0.0, 0.3954], ["Ga", 0.1667, 0.3333, 0.3954], ["Ga", 0.3333, 0.6667, 0.3954], ["Ga", 0.3333, 0.1667, 0.3954], ["Ga", 0.5, 0.5, 0.3954], ["Ga", 0.6667, 0.8333, 0.3954], ["Ga", 0.5, 0.0, 0.3954], ["Ga", 0.6667, 0.3333, 0.3954], ["Ga", 0.8333, 0.6667, 0.3954], ["Ga", 0.8333, 0.1667, 0.3954], ["N", 0.1667, 0.6667, 0.381], ["N", 0.3333, 1.0, 0.381], ["N", 0.1667, 0.1667, 0.381], ["N", 0.3333, 0.5, 0.381], ["N", 0.5, 0.8333, 0.381], ["N", 0.5, 0.3333, 0.381], ["N", 0.6667, 0.6667, 0.381], ["N", 0.8333, 1.0, 0.381], ["N", 0.6667, 0.1667, 0.381], ["N", 0.8333, 0.5, 0.381], ["N", 0.0, 0.8333, 0.381], ["N", 1.0, 0.3333, 0.381], ["H", 0.3333, 1.0, 0.3582], ["H", 0.1667, 0.1667, 0.3582], ["H", 0.3333, 0.5, 0.3582], ["H", 0.5, 0.8333, 0.3582], ["H", 0.6667, 0.6667, 0.3582], ["H", 0.6667, 0.1667, 0.3582], ["H", 0.8333, 0.5, 0.3582], ["H", 0.0, 0.8333, 0.3582], ["H", 1.0, 0.3333, 0.3582], ["Ga", 0.9991, 0.4974, 0.0019], ["Ga", 0.1669, 0.8333, 0.003], ["Ga", 0.999, 0.9964, 0.0001], ["Ga", 0.1694, 0.3365, 0.9985], ["Ga", 0.3326, 0.6675, 0.002], ["Ga", 0.3342, 0.1668, 0.0001], ["Ga", 0.4991, 0.4998, 0.999], ["Ga", 0.667, 0.8322, 0.9997], ["Ga", 0.4992, 0.9984, 0.0021], ["Ga", 0.6643, 0.3315, 0.0002], ["Ga", 0.8329, 0.6655, 0.0013], ["Ga", 0.8349, 0.167, 0.0016], ["N", 0.1649, 0.6653, 0.0155], ["N", 0.3335, 0.0016, 0.0156], ["N", 0.1661, 0.1676, 0.0133], ["N", 0.335, 0.5002, 0.0142], ["N", 0.5015, 0.8318, 0.015], ["N", 0.4992, 0.3345, 0.0138], ["N", 0.6642, 0.6639, 0.0143], ["N", 0.8334, 0.9986, 0.0143], ["N", 0.6681, 0.1684, 0.0152], ["N", 0.831, 0.4973, 0.0149], ["N", 0.9984, 0.8308, 0.0154], ["N", 0.003, 0.3325, 0.0148], ["Ga", 0.1664, 0.6663, 0.0589], ["Ga", 0.3337, 0.0009, 0.0588], ["Ga", 0.1665, 0.1672, 0.0575], ["Ga", 0.3336, 0.4994, 0.058], ["Ga", 0.5008, 0.8331, 0.0584], ["Ga", 0.5001, 0.3339, 0.0579], ["Ga", 0.6659, 0.666, 0.058], ["Ga", 0.8333, 0.9995, 0.058], ["Ga", 0.6673, 0.1675, 0.0585], ["Ga", 0.8328, 0.4995, 0.0583], ["Ga", 0.9995, 0.833, 0.0587], ["Ga", 0.001, 0.3331, 0.0583], ["N", 0.0, 0.5, 0.0724], ["N", 0.1667, 0.8333, 0.0724], ["N", 0.0, 0.0, 0.0724], ["N", 0.1667, 0.3333, 0.0724], ["N", 0.3333, 0.6667, 0.0724], ["N", 0.3333, 0.1667, 0.0724], ["N", 0.5, 0.5, 0.0724], ["N", 0.6667, 0.8333, 0.0724], ["N", 0.5, 0.0, 0.0724], ["N", 0.6667, 0.3333, 0.0724], ["N", 0.8333, 0.6667, 0.0724], ["N", 0.8333, 0.1667, 0.0724], ["Ga", 0.0, 0.5, 0.1162], ["Ga", 0.1667, 0.8333, 0.1162], ["Ga", 0.0, 0.0, 0.1162], ["Ga", 0.1667, 0.3333, 0.1162], ["Ga", 0.3333, 0.6667, 0.1162], ["Ga", 0.3333, 0.1667, 0.1162], ["Ga", 0.5, 0.5, 0.1162], ["Ga", 0.6667, 0.8333, 0.1162], ["Ga", 0.5, 0.0, 0.1162], ["Ga", 0.6667, 0.3333, 0.1162], ["Ga", 0.8333, 0.6667, 0.1162], ["Ga", 0.8333, 0.1667, 0.1162], ["N", 0.1667, 0.6667, 0.1306], ["N", 0.3333, 1.0, 0.1306], ["N", 0.1667, 0.1667, 0.1306], ["N", 0.3333, 0.5, 0.1306], ["N", 0.5, 0.8333, 0.1306], ["N", 0.5, 0.3333, 0.1306], ["N", 0.6667, 0.6667, 0.1306], ["N", 0.8333, 1.0, 0.1306], ["N", 0.6667, 0.1667, 0.1306], ["N", 0.8333, 0.5, 0.1306], ["N", 0.0, 0.8333, 0.1306], ["N", 1.0, 0.3333, 0.1306], ["Ga", 0.1667, 0.6667, 0.1743], ["Ga", 0.3333, 1.0, 0.1743], ["Ga", 0.1667, 0.1667, 0.1743], ["Ga", 0.3333, 0.5, 0.1743], ["Ga", 0.5, 0.8333, 0.1743], ["Ga", 0.5, 0.3333, 0.1743], ["Ga", 0.6667, 0.6667, 0.1743], ["Ga", 0.8333, 1.0, 0.1743], ["Ga", 0.6667, 0.1667, 0.1743], ["Ga", 0.8333, 0.5, 0.1743], ["Ga", 0.0, 0.8333, 0.1743], ["Ga", 1.0, 0.3333, 0.1743], ["N", 0.0, 0.5, 0.1887], ["N", 0.1667, 0.8333, 0.1887], ["N", 0.0, 0.0, 0.1887], ["N", 0.1667, 0.3333, 0.1887], ["N", 0.3333, 0.6667, 0.1887], ["N", 0.3333, 0.1667, 0.1887], ["N", 0.5, 0.5, 0.1887], ["N", 0.6667, 0.8333, 0.1887], ["N", 0.5, 0.0, 0.1887], ["N", 0.6667, 0.3333, 0.1887], ["N", 0.8333, 0.6667, 0.1887], ["N", 0.8333, 0.1667, 0.1887], ["Ga", 0.0, 0.5, 0.2325], ["Ga", 0.1667, 0.8333, 0.2325], ["Ga", 0.0, 0.0, 0.2325], ["Ga", 0.1667, 0.3333, 0.2325], ["Ga", 0.3333, 0.6667, 0.2325], ["Ga", 0.3333, 0.1667, 0.2325], ["Ga", 0.5, 0.5, 0.2325], ["Ga", 0.6667, 0.8333, 0.2325], ["Ga", 0.5, 0.0, 0.2325], ["Ga", 0.6667, 0.3333, 0.2325], ["Ga", 0.8333, 0.6667, 0.2325], ["Ga", 0.8333, 0.1667, 0.2325], ["N", 0.1667, 0.6667, 0.2468], ["N", 0.3333, 1.0, 0.2468], ["N", 0.1667, 0.1667, 0.2468], ["N", 0.3333, 0.5, 0.2468], ["N", 0.5, 0.8333, 0.2468], ["N", 0.5, 0.3333, 0.2468], ["N", 0.6667, 0.6667, 0.2468], ["N", 0.8333, 1.0, 0.2468], ["N", 0.6667, 0.1667, 0.2468], ["N", 0.8333, 0.5, 0.2468], ["N", 0.0, 0.8333, 0.2468], ["N", 1.0, 0.3333, 0.2468], ["H", 0.3333, 1.0, 0.2696], ["H", 0.1667, 0.1667, 0.2696], ["H", 0.3333, 0.5, 0.2696], ["H", 0.5, 0.8333, 0.2696], ["H", 0.6667, 0.6667, 0.2696], ["H", 0.6667, 0.1667, 0.2696], ["H", 0.8333, 0.5, 0.2696], ["H", 0.0, 0.8333, 0.2696], ["H", 1.0, 0.3333, 0.2696], ["Hf", 0.4774, 0.8177, 0.6968], ["Mg", 0.2781, 0.4961, 0.6916], ["O", 0.6601, 0.6431, 0.8429], ["O", 0.4931, 0.1503, 0.7184], ["Hf", 0.6847, 0.6755, 0.9311], ["O", 0.6251, 0.5306, 0.7223], ["Mg", 0.4741, 0.9936, 0.7556], ["Hf", 0.6588, 0.1375, 0.9363], ["Hf", 0.4557, 0.7174, 0.806], ["O", 0.0126, 0.6706, 0.9148], ["O", 0.2606, 0.907, 0.906], ["O", 0.2703, 0.9166, 0.7763], ["O", 0.1696, 0.3269, 0.6674], ["O", 0.2537, 0.4057, 0.7653], ["O", 0.2827, 0.1592, 0.9049], ["O", 0.1507, 0.5233, 0.9152], ["Hf", 0.6903, 0.1658, 0.7007], ["O", 0.4855, 0.1551, 0.8337], ["O", 0.9091, 0.0542, 0.8631], ["O", 0.514, 0.005, 0.9622], ["O", 0.6763, 0.9984, 0.9116], ["O", 0.633, 0.8174, 0.6694], ["O", 0.277, 0.6631, 0.7865], ["O", 0.4882, 0.9856, 0.6701], ["O", 0.4707, 0.6469, 0.7158], ["O", 0.9418, 0.9005, 0.8146], ["Hf", 0.0369, 0.3131, 0.7512], ["O", 0.1235, 0.4745, 0.7196], ["Hf", 0.1414, 0.9466, 0.805], ["O", 0.5367, 0.6379, 0.7806], ["O", 0.9037, 0.7153, 0.8552], ["O", 0.9706, 0.4774, 0.7645], ["O", 0.3333, 0.1701, 0.9584], ["Hf", 0.5046, 0.29, 0.7996], ["Hf", 0.08, 0.7903, 0.8752], ["O", 0.0104, 0.1557, 0.9224], ["Hf", 0.1104, 0.1601, 0.8853], ["O", 0.2129, 0.9554, 0.8471], ["Hf", 0.5293, 0.3434, 0.6992], ["O", 0.8153, 0.6417, 0.9601], ["O", 0.0014, 0.9701, 0.9595], ["Hf", 0.4902, 0.4983, 0.8621], ["O", 0.343, 0.1717, 0.6711], ["Hf", 0.3252, 0.9925, 0.6951], ["O", 0.1509, 0.1918, 0.8423], ["O", 0.5976, 0.1742, 0.7819], ["O", 0.1832, 0.3757, 0.9574], ["Hf", 0.9668, 0.5062, 0.7086], ["O", 0.6893, 0.8206, 0.959], ["O", 0.1435, 0.4174, 0.8283], ["Hf", 0.4862, 0.3101, 0.9251], ["Hf", 0.1653, 0.179, 0.6943], ["Hf", 0.3935, 0.0889, 0.8737], ["O", 0.4846, 0.324, 0.8776], ["Hf", 0.1555, 0.7154, 0.7642], ["O", 0.3289, 0.6671, 0.6688], ["Hf", 0.0022, 0.3271, 0.9295], ["O", 0.1659, 0.8506, 0.6687], ["O", 0.8303, 0.2335, 0.7391], ["O", 0.6523, 0.3247, 0.9578], ["O", 0.5251, 0.9118, 0.7919], ["O", 0.0111, 0.2132, 0.7923], ["Hf", 0.2234, 0.3012, 0.8039], ["O", 0.5435, 0.4954, 0.6676], ["Hf", 0.3402, 0.5363, 0.9305], ["Hf", 0.5589, 0.8408, 0.8847], ["O", 0.4952, 0.3444, 0.7588], ["Hf", 0.8194, 0.8479, 0.8509], ["O", 0.841, 0.6921, 0.6685], ["O", 0.3324, 0.8452, 0.7231], ["O", 0.9844, 0.5111, 0.667], ["O", 0.4238, 0.4017, 0.8215], ["O", 0.2899, 0.4066, 0.8924], ["Hf", 0.5939, 0.0534, 0.8243], ["O", 0.4896, 0.5005, 0.9548], ["O", 0.399, 0.6265, 0.8494], ["O", 0.5211, 0.1597, 0.9107], ["O", 0.0483, 0.95, 0.897], ["O", 0.0283, 0.3181, 0.8792], ["O", 0.8386, 0.1705, 0.9599], ["O", 0.7501, 0.389, 0.7192], ["O", 0.7813, 0.2072, 0.8299], ["Mg", 0.8407, 0.9846, 0.9332], ["O", 0.8156, 0.1687, 0.6706], ["Hf", 0.9612, 0.2233, 0.8369], ["O", 0.0509, 0.1784, 0.7269], ["Hf", 0.1684, 0.997, 0.936], ["O", 0.5205, 0.6237, 0.9027], ["O", 0.6421, 0.8791, 0.8416], ["Hf", 0.7635, 0.3548, 0.7632], ["O", 0.3207, 0.6701, 0.9609], ["O", 0.489, 0.9687, 0.8654], ["O", 0.1823, 0.8462, 0.9617], ["O", 0.638, 0.2923, 0.6694], ["O", 0.3465, 0.3539, 0.7114], ["Hf", 0.8448, 0.5027, 0.9335], ["Hf", 0.676, 0.6828, 0.6924], ["O", 0.2724, 0.1526, 0.7942], ["Mg", 0.8407, 0.6359, 0.814], ["O", 0.0301, 0.7311, 0.7942], ["Hf", 0.1966, 0.52, 0.8669], ["O", 0.1709, 0.0059, 0.7164], ["O", 0.7613, 0.8242, 0.8988], ["O", 0.1459, 0.663, 0.8623], ["O", 0.8269, 0.327, 0.9152], ["O", 0.0322, 0.6973, 0.7239], ["O", 0.6739, 0.4956, 0.9138], ["O", 0.9838, 0.4838, 0.9609], ["O", 0.608, 0.9829, 0.7227], ["Hf", 0.216, 0.7293, 0.9304], ["O", 0.021, 0.006, 0.6695], ["Hf", 0.9977, 0.8391, 0.6969], ["Hf", 0.4545, 0.4998, 0.7476], ["O", 0.8326, 0.8134, 0.7179], ["O", 0.3741, 0.7316, 0.9061], ["O", 0.7153, 0.4451, 0.7988]]}, "structure_after_r2scan": {"lattice_angstrom": [[9.567, 5.524, 0.0], [-9.567, 5.524, 0.0], [0.0, 0.0, 44.689]], "sites_fractional": [["Ga", 0.9975, 0.5, 0.6273], ["Ga", 0.1656, 0.8326, 0.6274], ["Ga", 0.0011, 1.0, 0.6279], ["Ga", 0.1662, 0.3333, 0.6265], ["Ga", 0.3311, 0.6661, 0.6276], ["Ga", 0.3349, 0.1677, 0.6279], ["Ga", 0.5041, 0.4983, 0.6271], ["Ga", 0.6632, 0.8343, 0.6273], ["Ga", 0.4995, 0.9991, 0.6273], ["Ga", 0.664, 0.3279, 0.6284], ["Ga", 0.8338, 0.6668, 0.6267], ["Ga", 0.8328, 0.1673, 0.6295], ["N", 0.1651, 0.6663, 0.6132], ["N", 0.3333, 0.0005, 0.6137], ["N", 0.1678, 0.166, 0.6133], ["N", 0.3365, 0.5008, 0.6138], ["N", 0.4975, 0.8328, 0.6129], ["N", 0.4998, 0.3308, 0.6129], ["N", 0.6676, 0.6694, 0.6132], ["N", 0.8335, 0.0003, 0.6146], ["N", 0.6661, 0.1638, 0.6133], ["N", 0.8284, 0.4974, 0.6136], ["N", 0.0001, 0.8335, 0.613], ["N", 0.9985, 0.3332, 0.6137], ["Ga", 0.1666, 0.6668, 0.5698], ["Ga", 0.3336, 0.0004, 0.57], ["Ga", 0.1672, 0.1664, 0.5698], ["Ga", 0.3342, 0.5004, 0.57], ["Ga", 0.4996, 0.8334, 0.5696], ["Ga", 0.5001, 0.3327, 0.5697], ["Ga", 0.6669, 0.6673, 0.5697], ["Ga", 0.8335, 0.0005, 0.5704], ["Ga", 0.6668, 0.1664, 0.57], ["Ga", 0.8322, 0.4993, 0.57], ["Ga", 0.0002, 0.8336, 0.5697], ["Ga", 0.9993, 0.333, 0.57], ["N", 0.0, 0.5, 0.5554], ["N", 0.1667, 0.8333, 0.5554], ["N", 0.0, 0.0, 0.5554], ["N", 0.1667, 0.3333, 0.5554], ["N", 0.3333, 0.6667, 0.5554], ["N", 0.3333, 0.1667, 0.5554], ["N", 0.5, 0.5, 0.5554], ["N", 0.6667, 0.8333, 0.5554], ["N", 0.5, 0.0, 0.5554], ["N", 0.6667, 0.3333, 0.5554], ["N", 0.8333, 0.6667, 0.5554], ["N", 0.8333, 0.1667, 0.5554], ["Ga", 0.0, 0.5, 0.5116], ["Ga", 0.1667, 0.8333, 0.5116], ["Ga", 0.0, 0.0, 0.5116], ["Ga", 0.1667, 0.3333, 0.5116], ["Ga", 0.3333, 0.6667, 0.5116], ["Ga", 0.3333, 0.1667, 0.5116], ["Ga", 0.5, 0.5, 0.5116], ["Ga", 0.6667, 0.8333, 0.5116], ["Ga", 0.5, 0.0, 0.5116], ["Ga", 0.6667, 0.3333, 0.5116], ["Ga", 0.8333, 0.6667, 0.5116], ["Ga", 0.8333, 0.1667, 0.5116], ["N", 0.1667, 0.6667, 0.4973], ["N", 0.3333, 1.0, 0.4973], ["N", 0.1667, 0.1667, 0.4973], ["N", 0.3333, 0.5, 0.4973], ["N", 0.5, 0.8333, 0.4973], ["N", 0.5, 0.3333, 0.4973], ["N", 0.6667, 0.6667, 0.4973], ["N", 0.8333, 1.0, 0.4973], ["N", 0.6667, 0.1667, 0.4973], ["N", 0.8333, 0.5, 0.4973], ["N", 0.0, 0.8333, 0.4973], ["N", 1.0, 0.3333, 0.4973], ["Ga", 0.1667, 0.6667, 0.4535], ["Ga", 0.3333, 1.0, 0.4535], ["Ga", 0.1667, 0.1667, 0.4535], ["Ga", 0.3333, 0.5, 0.4535], ["Ga", 0.5, 0.8333, 0.4535], ["Ga", 0.5, 0.3333, 0.4535], ["Ga", 0.6667, 0.6667, 0.4535], ["Ga", 0.8333, 1.0, 0.4535], ["Ga", 0.6667, 0.1667, 0.4535], ["Ga", 0.8333, 0.5, 0.4535], ["Ga", 0.0, 0.8333, 0.4535], ["Ga", 1.0, 0.3333, 0.4535], ["N", 0.0, 0.5, 0.4392], ["N", 0.1667, 0.8333, 0.4392], ["N", 0.0, 0.0, 0.4392], ["N", 0.1667, 0.3333, 0.4392], ["N", 0.3333, 0.6667, 0.4392], ["N", 0.3333, 0.1667, 0.4392], ["N", 0.5, 0.5, 0.4392], ["N", 0.6667, 0.8333, 0.4392], ["N", 0.5, 0.0, 0.4392], ["N", 0.6667, 0.3333, 0.4392], ["N", 0.8333, 0.6667, 0.4392], ["N", 0.8333, 0.1667, 0.4392], ["Ga", 0.0, 0.5, 0.3954], ["Ga", 0.1667, 0.8333, 0.3954], ["Ga", 0.0, 0.0, 0.3954], ["Ga", 0.1667, 0.3333, 0.3954], ["Ga", 0.3333, 0.6667, 0.3954], ["Ga", 0.3333, 0.1667, 0.3954], ["Ga", 0.5, 0.5, 0.3954], ["Ga", 0.6667, 0.8333, 0.3954], ["Ga", 0.5, 0.0, 0.3954], ["Ga", 0.6667, 0.3333, 0.3954], ["Ga", 0.8333, 0.6667, 0.3954], ["Ga", 0.8333, 0.1667, 0.3954], ["N", 0.1667, 0.6667, 0.381], ["N", 0.3333, 1.0, 0.381], ["N", 0.1667, 0.1667, 0.381], ["N", 0.3333, 0.5, 0.381], ["N", 0.5, 0.8333, 0.381], ["N", 0.5, 0.3333, 0.381], ["N", 0.6667, 0.6667, 0.381], ["N", 0.8333, 1.0, 0.381], ["N", 0.6667, 0.1667, 0.381], ["N", 0.8333, 0.5, 0.381], ["N", 0.0, 0.8333, 0.381], ["N", 1.0, 0.3333, 0.381], ["H", 0.3333, 1.0, 0.3582], ["H", 0.1667, 0.1667, 0.3582], ["H", 0.3333, 0.5, 0.3582], ["H", 0.5, 0.8333, 0.3582], ["H", 0.6667, 0.6667, 0.3582], ["H", 0.6667, 0.1667, 0.3582], ["H", 0.8333, 0.5, 0.3582], ["H", 0.0, 0.8333, 0.3582], ["H", 1.0, 0.3333, 0.3582], ["Ga", 0.9996, 0.4985, 0.0016], ["Ga", 0.1674, 0.8347, 0.0026], ["Ga", 0.0001, 0.9977, 0.9997], ["Ga", 0.17, 0.3377, 0.9981], ["Ga", 0.3335, 0.669, 0.0015], ["Ga", 0.3351, 0.1682, 0.9997], ["Ga", 0.4996, 0.5009, 0.9985], ["Ga", 0.6679, 0.8333, 0.9994], ["Ga", 0.4998, 0.9996, 0.0016], ["Ga", 0.665, 0.3329, 0.9997], ["Ga", 0.8335, 0.6664, 0.001], ["Ga", 0.8355, 0.1679, 0.0012], ["N", 0.1658, 0.6666, 0.0152], ["N", 0.3342, 0.0028, 0.0153], ["N", 0.1671, 0.169, 0.0131], ["N", 0.3357, 0.5016, 0.0139], ["N", 0.5025, 0.8332, 0.0147], ["N", 0.5001, 0.3359, 0.0135], ["N", 0.665, 0.665, 0.014], ["N", 0.8343, 0.9997, 0.014], ["N", 0.6689, 0.1695, 0.0148], ["N", 0.8316, 0.4983, 0.0146], ["N", 0.9989, 0.8319, 0.0152], ["N", 0.0036, 0.3336, 0.0145], ["Ga", 0.1665, 0.6665, 0.0586], ["Ga", 0.3338, 0.001, 0.0585], ["Ga", 0.1666, 0.1673, 0.0573], ["Ga", 0.3337, 0.4997, 0.0577], ["Ga", 0.5009, 0.8334, 0.0582], ["Ga", 0.5001, 0.334, 0.0577], ["Ga", 0.6659, 0.6662, 0.0578], ["Ga", 0.8334, 0.9997, 0.0578], ["Ga", 0.6673, 0.1676, 0.0582], ["Ga", 0.8328, 0.4996, 0.0582], ["Ga", 0.9995, 0.8332, 0.0585], ["Ga", 0.001, 0.3332, 0.0581], ["N", 0.0, 0.5, 0.0724], ["N", 0.1667, 0.8333, 0.0724], ["N", 0.0, 0.0, 0.0724], ["N", 0.1667, 0.3333, 0.0724], ["N", 0.3333, 0.6667, 0.0724], ["N", 0.3333, 0.1667, 0.0724], ["N", 0.5, 0.5, 0.0724], ["N", 0.6667, 0.8333, 0.0724], ["N", 0.5, 0.0, 0.0724], ["N", 0.6667, 0.3333, 0.0724], ["N", 0.8333, 0.6667, 0.0724], ["N", 0.8333, 0.1667, 0.0724], ["Ga", 0.0, 0.5, 0.1162], ["Ga", 0.1667, 0.8333, 0.1162], ["Ga", 0.0, 0.0, 0.1162], ["Ga", 0.1667, 0.3333, 0.1162], ["Ga", 0.3333, 0.6667, 0.1162], ["Ga", 0.3333, 0.1667, 0.1162], ["Ga", 0.5, 0.5, 0.1162], ["Ga", 0.6667, 0.8333, 0.1162], ["Ga", 0.5, 0.0, 0.1162], ["Ga", 0.6667, 0.3333, 0.1162], ["Ga", 0.8333, 0.6667, 0.1162], ["Ga", 0.8333, 0.1667, 0.1162], ["N", 0.1667, 0.6667, 0.1306], ["N", 0.3333, 1.0, 0.1306], ["N", 0.1667, 0.1667, 0.1306], ["N", 0.3333, 0.5, 0.1306], ["N", 0.5, 0.8333, 0.1306], ["N", 0.5, 0.3333, 0.1306], ["N", 0.6667, 0.6667, 0.1306], ["N", 0.8333, 1.0, 0.1306], ["N", 0.6667, 0.1667, 0.1306], ["N", 0.8333, 0.5, 0.1306], ["N", 0.0, 0.8333, 0.1306], ["N", 1.0, 0.3333, 0.1306], ["Ga", 0.1667, 0.6667, 0.1743], ["Ga", 0.3333, 1.0, 0.1743], ["Ga", 0.1667, 0.1667, 0.1743], ["Ga", 0.3333, 0.5, 0.1743], ["Ga", 0.5, 0.8333, 0.1743], ["Ga", 0.5, 0.3333, 0.1743], ["Ga", 0.6667, 0.6667, 0.1743], ["Ga", 0.8333, 1.0, 0.1743], ["Ga", 0.6667, 0.1667, 0.1743], ["Ga", 0.8333, 0.5, 0.1743], ["Ga", 0.0, 0.8333, 0.1743], ["Ga", 1.0, 0.3333, 0.1743], ["N", 0.0, 0.5, 0.1887], ["N", 0.1667, 0.8333, 0.1887], ["N", 0.0, 0.0, 0.1887], ["N", 0.1667, 0.3333, 0.1887], ["N", 0.3333, 0.6667, 0.1887], ["N", 0.3333, 0.1667, 0.1887], ["N", 0.5, 0.5, 0.1887], ["N", 0.6667, 0.8333, 0.1887], ["N", 0.5, 0.0, 0.1887], ["N", 0.6667, 0.3333, 0.1887], ["N", 0.8333, 0.6667, 0.1887], ["N", 0.8333, 0.1667, 0.1887], ["Ga", 0.0, 0.5, 0.2325], ["Ga", 0.1667, 0.8333, 0.2325], ["Ga", 0.0, 0.0, 0.2325], ["Ga", 0.1667, 0.3333, 0.2325], ["Ga", 0.3333, 0.6667, 0.2325], ["Ga", 0.3333, 0.1667, 0.2325], ["Ga", 0.5, 0.5, 0.2325], ["Ga", 0.6667, 0.8333, 0.2325], ["Ga", 0.5, 0.0, 0.2325], ["Ga", 0.6667, 0.3333, 0.2325], ["Ga", 0.8333, 0.6667, 0.2325], ["Ga", 0.8333, 0.1667, 0.2325], ["N", 0.1667, 0.6667, 0.2468], ["N", 0.3333, 1.0, 0.2468], ["N", 0.1667, 0.1667, 0.2468], ["N", 0.3333, 0.5, 0.2468], ["N", 0.5, 0.8333, 0.2468], ["N", 0.5, 0.3333, 0.2468], ["N", 0.6667, 0.6667, 0.2468], ["N", 0.8333, 1.0, 0.2468], ["N", 0.6667, 0.1667, 0.2468], ["N", 0.8333, 0.5, 0.2468], ["N", 0.0, 0.8333, 0.2468], ["N", 1.0, 0.3333, 0.2468], ["H", 0.3333, 1.0, 0.2696], ["H", 0.1667, 0.1667, 0.2696], ["H", 0.3333, 0.5, 0.2696], ["H", 0.5, 0.8333, 0.2696], ["H", 0.6667, 0.6667, 0.2696], ["H", 0.6667, 0.1667, 0.2696], ["H", 0.8333, 0.5, 0.2696], ["H", 0.0, 0.8333, 0.2696], ["H", 1.0, 0.3333, 0.2696], ["Hf", 0.4765, 0.8169, 0.6968], ["Mg", 0.2799, 0.4967, 0.692], ["O", 0.6634, 0.6488, 0.8423], ["O", 0.4966, 0.1512, 0.7177], ["Hf", 0.6878, 0.6801, 0.9307], ["O", 0.6284, 0.5352, 0.7218], ["Mg", 0.4751, 0.9953, 0.7553], ["Hf", 0.659, 0.1389, 0.9359], ["Hf", 0.4565, 0.7211, 0.8056], ["O", 0.0139, 0.6715, 0.914], ["O", 0.2623, 0.9085, 0.9059], ["O", 0.2696, 0.9212, 0.7758], ["O", 0.1736, 0.3289, 0.6671], ["O", 0.2573, 0.4055, 0.7645], ["O", 0.2877, 0.1634, 0.9044], ["O", 0.1519, 0.5263, 0.9152], ["Hf", 0.6936, 0.1667, 0.7008], ["O", 0.4893, 0.1575, 0.8334], ["O", 0.9119, 0.0613, 0.8628], ["O", 0.513, 0.007, 0.9616], ["O", 0.6748, 0.9997, 0.911], ["O", 0.6315, 0.8178, 0.6688], ["O", 0.2793, 0.6675, 0.7855], ["O", 0.4841, 0.9821, 0.6694], ["O", 0.471, 0.6466, 0.7157], ["O", 0.9447, 0.911, 0.8141], ["Hf", 0.0387, 0.3164, 0.7512], ["O", 0.1253, 0.4766, 0.7193], ["Hf", 0.143, 0.9526, 0.805], ["O", 0.5379, 0.6431, 0.78], ["O", 0.9083, 0.7243, 0.8546], ["O", 0.9695, 0.4833, 0.7632], ["O", 0.3358, 0.1724, 0.958], ["Hf", 0.5047, 0.2907, 0.7994], ["Hf", 0.0824, 0.7934, 0.875], ["O", 0.0104, 0.1587, 0.9214], ["Hf", 0.117, 0.1678, 0.8851], ["O", 0.2161, 0.9586, 0.8467], ["Hf", 0.5343, 0.3459, 0.6992], ["O", 0.8168, 0.6439, 0.9598], ["O", 0.0043, 0.9755, 0.959], ["Hf", 0.4948, 0.5043, 0.8616], ["O", 0.3449, 0.1723, 0.6706], ["Hf", 0.3266, 0.9938, 0.6951], ["O", 0.1527, 0.1948, 0.842], ["O", 0.5984, 0.1757, 0.7814], ["O", 0.1834, 0.3773, 0.9571], ["Hf", 0.9687, 0.5092, 0.7091], ["O", 0.6899, 0.8235, 0.9586], ["O", 0.1524, 0.4245, 0.8287], ["Hf", 0.4882, 0.3135, 0.9243], ["Hf", 0.1682, 0.1817, 0.6946], ["Hf", 0.3965, 0.0908, 0.8731], ["O", 0.4885, 0.3291, 0.8768], ["Hf", 0.1541, 0.7195, 0.7644], ["O", 0.3294, 0.6663, 0.6685], ["Hf", 0.003, 0.33, 0.9289], ["O", 0.1671, 0.8534, 0.6684], ["O", 0.8328, 0.2395, 0.7384], ["O", 0.6546, 0.3278, 0.9574], ["O", 0.5251, 0.9148, 0.7915], ["O", 0.0159, 0.2226, 0.7925], ["Hf", 0.2275, 0.3093, 0.8041], ["O", 0.5476, 0.4971, 0.6671], ["Hf", 0.3423, 0.539, 0.9303], ["Hf", 0.5583, 0.8418, 0.8838], ["O", 0.5068, 0.3486, 0.7581], ["Hf", 0.8242, 0.8562, 0.8504], ["O", 0.843, 0.6972, 0.668], ["O", 0.3334, 0.847, 0.7228], ["O", 0.9824, 0.5109, 0.6674], ["O", 0.429, 0.4085, 0.8209], ["O", 0.2928, 0.4097, 0.8924], ["Hf", 0.5973, 0.0557, 0.8239], ["O", 0.4911, 0.5029, 0.9546], ["O", 0.4039, 0.6335, 0.8494], ["O", 0.5255, 0.1649, 0.9099], ["O", 0.054, 0.9565, 0.8966], ["O", 0.0324, 0.3263, 0.8789], ["O", 0.8391, 0.1722, 0.9595], ["O", 0.7508, 0.3936, 0.7186], ["O", 0.785, 0.2107, 0.8281], ["Mg", 0.8417, 0.988, 0.9327], ["O", 0.8139, 0.1665, 0.6699], ["Hf", 0.9649, 0.2301, 0.8371], ["O", 0.0506, 0.1829, 0.7263], ["Hf", 0.1714, 0.0007, 0.9357], ["O", 0.5232, 0.6293, 0.9026], ["O", 0.645, 0.8843, 0.841], ["Hf", 0.7605, 0.3583, 0.7628], ["O", 0.3247, 0.6741, 0.9604], ["O", 0.4897, 0.9698, 0.8649], ["O", 0.1809, 0.8478, 0.9614], ["O", 0.6385, 0.2916, 0.6689], ["O", 0.3504, 0.3549, 0.7114], ["Hf", 0.8457, 0.5051, 0.9331], ["Hf", 0.6776, 0.6858, 0.6921], ["O", 0.2769, 0.1595, 0.794], ["Mg", 0.8398, 0.6366, 0.8145], ["O", 0.0295, 0.7369, 0.7943], ["Hf", 0.2011, 0.5289, 0.8672], ["O", 0.1723, 0.0092, 0.716], ["O", 0.7652, 0.8277, 0.8985], ["O", 0.1437, 0.665, 0.8603], ["O", 0.8277, 0.3295, 0.9149], ["O", 0.0361, 0.7024, 0.7234], ["O", 0.6767, 0.5002, 0.913], ["O", 0.9856, 0.4879, 0.9605], ["O", 0.6096, 0.9832, 0.722], ["Hf", 0.2171, 0.7316, 0.9304], ["O", 0.0247, 0.0099, 0.6691], ["Hf", 0.9991, 0.8424, 0.6969], ["Hf", 0.459, 0.502, 0.7475], ["O", 0.8338, 0.8182, 0.7172], ["O", 0.3699, 0.7294, 0.9044], ["O", 0.7163, 0.4468, 0.799]]}, "definitions": "The barrier for holes is the channel's valence edge less the insulator's, and that for electrons is the insulator's conduction edge less the channel's. By our own rule, the glass's valence edge passes over one filled level for every 20 anions, which in oxides usually puts it 0.2 to 0.7 eV under the highest, and with nitrogen can put it further. Its conduction edge passes over up to as many empty levels that are spread over fewer than ten atoms.", "run_times": ["r²SCAN and HSE06 on the channel's crystal (4 atoms): 11 s on 16 vCPUs (Intel Xeon).", "melt, quench and vibrations of the glass with PET-MAD, 6 runs (104 atoms): 1,799 to 2,653 s each on 4 vCPUs (AMD EPYC).", "r²SCAN relaxation of the glass in the DFT code, 6 runs (104 atoms): 200 to 712 s each on 16 vCPUs (AMD EPYC).", "levels of the glass in the DFT code, once with HSE06 and twice with dielectric-dependent PBE0, 6 runs (104 atoms): 451 to 629 s each on 16 vCPUs (AMD EPYC).", "melt and quench of the insulator on the channel with PET-MAD, 10 runs (284 atoms): 1,389 to 2,737 s each on 16 vCPUs (AMD EPYC).", "r²SCAN relaxation of the stack in the DFT code, 10 runs (374 atoms): 408 to 1,107 s each on 16 vCPUs (AMD EPYC, Intel Xeon)."]}